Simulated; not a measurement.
{"formula": "KCd4SbP2", "space_group": "R-3m", "property": "orbital make-up of the electronic states", "method": {"name": "r²SCAN+rVV10, with Löwdin's projections of the states", "program": "our DFT code", "known_error": "In our tests on 61 crystals, our DFT code and VASP agreed within 0.05 eV on a centre and 1 point on a share nine times in ten, but another choice of orbitals often changes a share by 10 to 60% of itself, and typically moves a centre by 0.1 eV, or by 0.3 for an early metal's d and 0.7 for a metal's p."}, "notes": ["Our DFT code projects the states on free atoms' orbitals, made orthogonal by Löwdin's method, and our own script averages over energy, so counts and shares are approximate.", "A shell's centre is the mean energy of the middle 80% of its filled states, over all its element's atoms, and its marks are the means around their 10% and 90% points. Its count includes its share of the bonds, so a formally empty shell has one too.", "In our tests against measurement (in arXiv:1505.05245 and arXiv:2007.11150), r²SCAN put the d states of Zn and Cd 1.6 to 3.2 eV too high.", "Energies are from the valence-band top, and states are counted down to −17 eV. A shell may have gaps between its marks, so its centre is a mean and needn't be a level. Weight in a distant band can pull a mark far out, and the centre too.", "The shares of the highest filled and the lowest empty state are means over any states that are degenerate with them. Those within 0.3 eV can differ, since a flatter band nearby can outweigh that state.", "These states are calculated without spin–orbit coupling, which would split Sb 5p, and could mix or swap the make-up of the band edges.", "The remaining notes are on the crystal's structure and ground state.", "With spin–orbit coupling a gap in r²SCAN+rVV10 is usually too narrow, so it needn't be nearer the real one than the gap without."], "caution": "Some of these results are doubtful; see the notes after them.", "structure": {"cell": {"a": 4.449, "c": 36.522}, "sites": [["K", "3a", 0, 0, 0], ["Cd", "6c", 0, 0, 0.2036], ["Cd", "6c", 0, 0, 0.4045], ["Sb", "3b", 0, 0, 0.5], ["P", "6c", 0, 0, 0.2741]], "relaxed_in": "r²SCAN+rVV10", "starting_structure": "a calculated one, made by putting other elements into a structure from the Materials Project or the Crystallography Open Database and relaxing it with the learned potential PET-OMat"}, "values": {"filled_shells": {"K 3p": {"electrons_per_atom": 6.0, "centre_eV": -14.82, "lower_mark_eV": -14.9, "upper_mark_eV": -14.8}, "Cd 4d": {"electrons_per_atom": 10.0, "centre_eV": -9.36, "lower_mark_eV": -9.8, "upper_mark_eV": -8.8}, "Sb 5s": {"electrons_per_atom": 1.8, "centre_eV": -9.65, "lower_mark_eV": -10.9, "upper_mark_eV": -5.1}, "Sb 5p": {"electrons_per_atom": 4.7, "centre_eV": -2.78, "lower_mark_eV": -5.8, "upper_mark_eV": -1.0}, "P 3p": {"electrons_per_atom": 4.6, "centre_eV": -2.81, "lower_mark_eV": -5.6, "upper_mark_eV": -1.3}}, "shares_within_0.3_eV_of_the_valence_band_top_percent": {"Sb 5p": 77, "P 3p": 14, "Cd 4d": 4, "the rest": 4}, "shares_within_0.3_eV_of_the_conduction_band_bottom_percent": {"P 3p": 24, "Sb 5p": 2, "Sb 5s": 2, "Cd 4d": 1, "the rest": 72}, "shares_of_the_highest_filled_state_percent": {"Sb 5p": 79, "P 3p": 14, "Cd 4d": 4, "the rest": 3}, "shares_of_the_lowest_empty_state_percent": {"P 3p": 3, "Sb 5s": 2, "Cd 4d": 1, "the rest": 94}}, "ground_state": {"method": "r²SCAN+rVV10", "program": "our DFT code", "energy_above_hull_meV_per_atom": 4, "magnetic_order": "none"}, "notes_on_the_results": {"notes": ["The highest energy at which K 3p holds most of the states is −14.73 eV, and the next band begins 2.95 eV above that.", "The rest of the states lies in shells that aren't named, such as most elements' outer s, or in no orbital, as between the atoms. At the conduction-band bottom it is so large that the named shells are a poor description. Most metals' empty p shells aren't projected on, so their neighbours' counts and shares take in part of that weight.", "The remaining notes are on the crystal's structure and ground state.", "In r²SCAN+rVV10, a gap as narrow as this crystal's is often half the real one, or less."]}, "run_times": {"this_property": ["Our DFT code, r²SCAN+rVV10 single point with density of states (8 atoms, 8×8×8 k-mesh, 15×15×15 k-mesh for the density of states): 39 s on 16 vCPUs (Intel Xeon)."]}}